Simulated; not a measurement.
{"formula": "BaPr2PdO5", "space_group": "P4/mbm", "property": "Bader charges", "method": {"name": "r²SCAN, with Bader's analysis of the density", "program": "our DFT code", "known_error": "In our tests on ten compounds of lanthanides with 4f in the core, our DFT code's charge on the lanthanide was 0.03 to 0.08 e higher than VASP's, and no other element's differed by more."}, "notes": ["Sites are numbered by element in the order of the structure's list, and are given only where an element's atoms differ by 0.05 e or more.", "A Bader charge is not an oxidation state: in a salt it's usually smaller, and in an alloy it also counts how the atoms share the space.", "Our own script averages the atoms' charges, and gives any maximum of the density on a bond between two like atoms of a non-metal or metalloid to those atoms.", "The remaining notes are on the crystal's structure and ground state.", "Pr is calculated as trivalent, with its 4f electrons held in the core, so their moment and levels are left out. Its PAW file is pslibrary's, regenerated with an added f projector that was set by agreement with VASP.", "Pr's filled 4f level can really lie above the anions' bands, and narrow the gap greatly.", "The gap in r²SCAN is usually too narrow, unless a real 4f level lies inside it."], "structure": {"cell": {"a": 6.822, "c": 5.936}, "sites": [["Ba", "2a", 0, 0, 0], ["Pr", "4h", 0.1724, 0.6724, 0.5], ["Pd", "2d", 0, 0.5, 0], ["O", "2b", 0, 0, 0.5], ["O", "8k", 0.3596, 0.8596, 0.2481]], "relaxed_in": "r²SCAN", "starting_structure": "a measured one from the Crystallography Open Database"}, "values": {"mean_charges_e": {"Ba": 1.55, "Pr": 2.15, "Pd": 0.73, "O": -1.32}, "charges_of_unlike_sites_e": {"O1": -1.44, "O2": -1.29}, "mean_basin_volumes_Å3": {"Ba": 23.6, "Pr": 16.2, "Pd": 16.8, "O": 13.1}}, "ground_state": {"method": "r²SCAN", "program": "our DFT code", "energy_above_hull_meV_per_atom": 0, "magnetic_order_without_4f_moments": "none"}, "run_times": {"this_property": ["Our DFT code, r²SCAN single point with Bader charges (18 atoms, 128 k-points): 24 s on 4 vCPUs (AMD EPYC)."]}}